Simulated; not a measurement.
{"formula": "Zr3VPt12", "space_group": "P4/mmm", "property": "altermagnetism and spin splitting", "method": {"name": "r²SCAN", "program": "dft", "known_error": "Its classing of a given order agreed with a second analysis for all 137 antiferromagnets in our tests, so it is as sure as the calculated order and structure."}, "notes": ["The values leave out spin–orbit coupling.", "The remaining notes are on the crystal's structure and ground state.", "r²SCAN can give a metal moments that are too large, or that the real one lacks, and can choose the wrong order."], "caution": "The crystal's structure or ground state is in some doubt; see the notes after the results.", "structure": {"cell": {"a": 3.998, "c": 15.962}, "sites": [["Zr", "1a", 0, 0, 0], ["Zr", "2g", 0, 0, 0.2547], ["V", "1b", 0, 0, 0.5], ["Pt", "1c", 0.5, 0.5, 0], ["Pt", "1d", 0.5, 0.5, 0.5], ["Pt", "2h", 0.5, 0.5, 0.2525], ["Pt", "4i", 0, 0.5, 0.1263], ["Pt", "4i", 0, 0.5, 0.3792]], "relaxed_in": "r²SCAN", "starting_structure": "a calculated one from the Alexandria database"}, "values": {"is_altermagnet": false, "largest_spin_moment_within_a_sphere_μB": 1.79}, "ground_state": {"method": "r²SCAN", "program": "dft", "energy_above_hull_meV_per_atom": 15, "magnetic_order": "antiferromagnetic", "kind_of_order_is_decided_in_this_method": false}, "notes_on_the_results": {"notes": ["In the calculated order, spins are parallel out to 14.41 Å, and opposed in all of the V–V pairs at 15.96 Å and in none at 15.99 Å. The real crystal's pattern can be another.", "It isn't an altermagnet, since a translation takes one spin's atoms to the other's, which makes the two spins' bands the same at every k-point. None of the orders that were searched is one.", "The remaining notes are on the crystal's structure and ground state.", "The magnetic order is undecided, since the lowest states are too close to rank with confidence."]}}